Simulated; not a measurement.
{"formula": "NiCoSe4", "space_group": "P2_1/c", "property": "plasma frequency and Fermi velocity", "method": {"name": "r²SCAN", "program": "The DFT code and BoltzTraP2 26.3.1", "known_error": "In our tests on 28 metals, its plasma frequencies missed the measured ones by 13% in the median and were mostly too high, most of all in the magnets Fe and FeSn, at 1.7 and 2.6 times the measured."}, "notes": ["BoltzTraP2 interpolated the bands from 1332 irreducible k-points. The sums over the Fermi surface are at 300 K, without spin–orbit coupling. The plasma frequency is Drude's, unscreened. All electrons are taken to have one mean free path λ, which isn't calculated. Correlations that make electrons heavier are left out.", "These are the figures of the magnetic order that is given, and can change much with that order.", "The remaining notes are on the crystal's structure and ground state.", "Without a U, r²SCAN can turn an insulating sulfide or selenide with moments into a metal, as r²SCAN did GaV₄S₈ in our tests, though most such metals had no gap in HSE06 either.", "r²SCAN can give a metal moments that are too large, or that the real one lacks, and can choose the wrong order."], "structure": {"cell": {"a": 5.92, "b": 5.968, "c": 5.984, "beta": 90.38}, "sites": [["Ni", "2a", 0, 0, 0], ["Co", "2d", 0.5, 0, 0.5], ["Se", "4e", 0.1227, 0.1128, 0.3876], ["Se", "4e", 0.3887, 0.6201, 0.3812]], "relaxed_in": "r²SCAN", "starting_structure": "a calculated one from the Materials Project"}, "values": {"plasma_frequency_eV": 1.81, "rms_fermi_velocity_1e5_m_per_s": 3.05, "resistivity_times_mean_free_path_1e-16_ohm_m2": 52.5, "lowest_plasma_frequency_eV": 1.61, "highest_plasma_frequency_eV": 1.94, "resistivity_times_mean_free_path_along_best_axis_1e-16_ohm_m2": 44.5, "resistivity_times_mean_free_path_along_worst_axis_1e-16_ohm_m2": 64.3, "spin_polarisation_of_current_percent": 100}, "ground_state": {"method": "r²SCAN", "program": "dft", "energy_above_hull_meV_per_atom": 12, "magnetic_order": "ferrimagnetic"}, "notes_on_the_results": {"notes": ["The plasma frequency is 1.94 eV along b, 1.86 at 14° from [10−1] and 1.61 at 13° from [101], with a root mean square of 1.81.", "The resistivity times λ is 44.5 × 10⁻¹⁶ Ω m² along b, 52.2 along [10−1] and 64.3 along [101], with a harmonic mean of 52.5.", "The mean plasma frequency is 1.81 eV for the majority spin and 0.00 eV for the minority spin, which add in squares. In these sums the two spins have 0.24 and 0.00 states per eV and atom. With one relaxation time, the current's spin polarisation is 100%, in favour of the majority spin."]}, "run_times": {"this_property": ["r²SCAN single point with band energies, 7 runs (12 atoms, 432 k-points, spin-polarised): from 1.8 min (bands at 320 k-points) to 3.6 min (bands at 444 k-points) on 16 vCPUs (Intel Xeon), summing to 18 min.", "BoltzTraP2, band interpolation and Boltzmann transport, 3 runs (12 atoms, 7 bands): from 3 s (182 irreducible k-points) to 12 s (1,332 irreducible k-points) on 4 vCPUs (AMD EPYC), summing to 18 s.", "Together these used 4.8 vCPU-hours."]}}